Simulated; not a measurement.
{"formula": "Se", "space_group": "P3_121", "property": "surface energy and band edges", "of": {"face": "(1 1 -2 0)", "terminations": ["2 Se, with Se at 1.47 Å beneath it as cut", "Se, with 2 Se at 1.47 Å beneath it as cut"]}, "method": {"name": "r²SCAN+rVV10 on a slab, with HSE06 for the band edges that are marked so", "program": "dft", "known_error": "In our tests on ten faces, ionisation energies were on average 0.4 eV off in HSE06 and 0.8 in r²SCAN, and up to 1.1 and 1.7 too low (MgO), and seven faces' affinities 0.3 and 0.4 eV off on average, and up to 0.9 and 1.2; the surface energy is untested."}, "notes": ["Layers, chains or molecules can stay where the learned potential left them, with forces under the limit, so the outer atoms' moves are unsure.", "The cut breaks no bond between nearest neighbours.", "The slab's two sides differ, so its energy and stress are their means, and any pair of numbers is in the order of the terminations.", "The slab is bare and stoichiometric. A learned potential (PET-OMat) chose its cut and starting positions, from which r²SCAN+rVV10 relaxed it, with its middle held. A reconstruction may have been missed."], "caution": "The crystal's structure or ground state is in some doubt; see the notes after the results.", "values": {"mean_surface_energy_J_per_m2": 0.22, "ionisation_energy_eV": [5.17, 5.36], "electron_affinity_eV": [4.1, 4.3], "ionisation_energy_hse06_eV": [5.4, 5.6], "electron_affinity_hse06_eV": [3.82, 4.03], "mean_tensile_surface_stress_averaged_over_directions_N_per_m": 0.2, "outer_atoms_move_out_from_slab_middle_A": [{"Se": -0.03}, {"Se": -0.05}]}, "measured": ["Measured on Se (P3121): electron affinity 4.23 eV (298 K).", "Measured on Se (P3121): electron affinity 3.7 eV.", "Measured on Se (hexagonal, P3121): electron affinity 4.73 eV.", "Measured on Se (P3121): ionisation energy 6 eV (photoemission threshold).", "Measured on Se (P3121): mean surface energy 0.291 J/m² (sessile drop)."], "structure": {"cell": {"a": 4.299, "c": 5.036}, "sites": [["Se", "3a", 0.2282, 0, "1/3"]], "relaxed_in": "r²SCAN+rVV10", "starting_structure": "a measured one from the Crystallography Open Database", "slab": {"atoms": 30, "thickness_A": 21.5, "surface_cell": {"a": 5.04, "b": 7.45, "gamma": 90.0}}}, "ground_state": {"method": "r²SCAN+rVV10", "program": "dft", "energy_above_hull_meV_per_atom": 0, "magnetic_order": "none"}, "notes_on_the_results": {"notes": ["The remaining notes are on the crystal's structure and ground state.", "At its size, the gap in r²SCAN+rVV10 is typically 20 to 40% too narrow, by our tests, and can be under half the real one."]}, "run_times": {"this_property": ["The learned potential PET-OMat, first guess at the structure, which DFT may not use (3 atoms): 11 s on 4 vCPUs (Intel Xeon).", "The learned potential PET-OMat, screening and relaxations of candidate slabs, 3 runs (at most 128 atoms): from 43 s (1 face) to 1.9 min (12 faces) on 16 vCPUs, summing to 3.4 min.", "r²SCAN+rVV10 relaxation in a fixed cell, 6 runs (cell with vacuum): from 8 s (12 atoms, 16 k-points, 4 steps) to 38 s (42 atoms, 6 k-points, 6 steps) on 16 vCPUs (AMD EPYC), summing to 2.2 min.", "r²SCAN+rVV10 single point, 8 runs: from 5 s (3 atoms, 144 k-points) to 25 s (21 atoms, 12 k-points, cell with vacuum) on 4 vCPUs (AMD EPYC), summing to 1.8 min.", "r²SCAN+rVV10 single point, 8 runs: from 10 s (30 atoms, 4 k-points, cell with vacuum) to 95 s (42 atoms, 63 k-points, cell with vacuum) on 16 vCPUs (AMD EPYC), summing to 4.2 min.", "r²SCAN+rVV10 single point with band energies, 3 runs (cell with vacuum): from 20 s (18 atoms, 20 k-points, bands at 33 k-points) to 77 s (42 atoms, 12 k-points, bands at 20 k-points) on 16 vCPUs (AMD EPYC), summing to 2.2 min.", "r²SCAN+rVV10 single point with band energies, 2 runs (3 atoms, bands at 1 k-point): 3 s (100 k-points) and 4 s (243 k-points) on 4 vCPUs (AMD EPYC).", "HSE06 single point with band energies (3 atoms, 243 k-points, bands at 5 k-points): 19 s on 16 vCPUs (AMD EPYC).", "HSE06 single point, 3 runs (cell with vacuum): from 55 s (12 atoms, 9 k-points) to 5.9 min (30 atoms, 4 k-points) on 16 vCPUs (AMD EPYC), summing to 12 min.", "Together these used 6.5 vCPU-hours.", "These runs were for 3 cuts of its faces together."]}}